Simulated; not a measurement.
{"formula": "Ba2AgWO6", "space_group": "C2/m", "property": "electronic permittivity and Born charges", "method": {"name": "HSE06 perturbation theory, with the ions held, on the structure from r²SCAN, in its magnetic order", "program": "dft", "known_error": "In our tests of HSE06 on 15 magnetic insulators, beside four in which it gave no value or didn't finish, the electronic permittivity was typically 6% from the measured one, and no crystal's mean error was much over 10%, except in two compounds of Eu, whose values were 20 and 51% too high, but no tested crystal had a moment on a 4d or 5d metal."}, "notes": ["The indices and the reflectance, at normal incidence, hold well below the gap and above the vibrations, and the polarisability is by Clausius and Mossotti's relation. A single permittivity is a mean over directions, and the single index and the reflectance follow from the mean electronic permittivity. The principal indices are listed lowest first, and the birefringence is their spread.", "Tensors have x along a and y in the plane of a and b, and a Born tensor is that of the atom at its site's listed position, with a row for each direction of the field. An element's sites are numbered in the structure's order.", "The structure's stability wasn't tested in HSE06.", "The values leave out spin–orbit coupling.", "The remaining notes are on the crystal's structure and ground state.", "r²SCAN can choose the wrong magnetic order, or give one to a crystal that really has none."], "caution": "Some of these results are doubtful; see the notes after them.", "values": {"electronic_permittivity": 5.95, "refractive_index": 2.44, "principal_refractive_indices": [2.048, 2.6, 2.627], "birefringence": 0.579, "reflectance_below_the_gap": 0.175, "electronic_polarisability_Å3_per_formula_unit": 21.7, "electronic_permittivity_tensor": [[4.91, 0, -1.19], [0, 6.76, 0], [-1.19, 0, 6.19]], "born_charges_e": [{"site": "Ag", "mean": 2.9, "tensor": [[2.27, 0, -0.75], [0, 3.3, 0], [-0.55, 0, 3.14]]}, {"site": "Ba", "mean": 2.79, "tensor": [[2.79, 0, 0.07], [0, 2.73, 0], [-0.01, 0, 2.84]]}, {"site": "W", "mean": 8.79, "tensor": [[8.3, 0, -1.02], [0, 9.6, 0], [-1.75, 0, 8.45]]}, {"site": "O1", "mean": -2.77, "tensor": [[-3.2, 0, -1.02], [0, -2.04, 0], [-1.02, 0, -3.07]]}, {"site": "O2", "mean": -2.93, "tensor": [[-2.44, 1.18, 0.92], [1.33, -3.57, -1.49], [1.09, -1.58, -2.78]]}]}, "structure": {"cell": {"a": 10.542, "b": 5.727, "c": 5.769, "beta": 122.89}, "sites": [["Ag", "2a", 0, 0, 0], ["Ba", "4i", 0.2498, 0, 0.7443], ["W", "2d", 0, 0.5, 0.5], ["O", "4i", 0.2865, 0, 0.2437], ["O", "8j", 0.0236, 0.263, 0.2894]], "relaxed_in": "r²SCAN", "starting_structure": "a calculated one from the Alexandria database"}, "ground_state": {"method": "r²SCAN", "program": "dft", "energy_above_hull_meV_per_atom": 42, "magnetic_order": "antiferromagnetic"}, "notes_on_the_results": {"notes": ["Where the gap without exact exchange is narrow or closed, as it is here, HSE06's electronic permittivity can be far off.", "The remaining notes are on the crystal's structure and ground state.", "Without a U, the gap in r²SCAN of a compound with moments on an open d shell can be several times too narrow."]}, "run_times": {"this_property": ["HSE06 single point (20 atoms, 30 k-points, spin-polarised): 29 s on 16 vCPUs (AMD EPYC).", "HSE06 DFPT permittivity and Born charges with their ground state (20 atoms, 30 k-points, further k-points of its own for the field's response, spin-polarised): 44 min on 32 vCPUs (Intel Xeon).", "Together these used 24 vCPU-hours."]}}